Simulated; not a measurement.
{"formula": "Pb15TiO17", "space_group": "Pmm2", "property": "Pockels effect", "method": {"name": "r²SCAN perturbation theory for χ⁽²⁾, the Raman tensors and the Born charges, and r²SCAN+rVV10 finite displacements for the vibrations at Γ, in a clamped cell at 0 K and at low optical frequency", "program": "The DFT code, with our own scripts for combining those by Veithen, Gonze and Ghosez's formula", "known_error": "In our tests on ten bulk crystals with gaps over 1.5 eV in r²SCAN, a main entry was typically 16% from the measured one and 0.6 to 1.3 times it, but three or four times off against films of AlN and GaN, and other entries were rougher."}, "notes": ["r is in Voigt's notation, with x, y and z along a, b and c. Symmetry gives the entries that aren't listed, and all change sign in the inverted crystal.", "Each largest value is over all polarisations of the light and directions of the field. The field's sense, which isn't given, is the one that makes r positive, and its parts' signs follow that.", "A field E changes the refractive index n by −n³rE/2.", "Where a cation has a lone pair, as Pb, Bi and Sn can, r²SCAN can greatly overstate the polar distortion, as it did in PbTiO₃ and Sn₂P₂S₆.", "The values leave out spin–orbit coupling.", "The remaining notes are on the crystal's structure and ground state.", "The gap in r²SCAN+rVV10 is typically 20 to 30% too narrow, by our tests."], "structure": {"cell": {"a": 3.824, "b": 32.884, "c": 4.895}, "sites": [["Pb", "1a", 0, 0, 0], ["Pb", "2g", 0, 0.1264, 0], ["Pb", "2g", 0, 0.2527, 1], ["Pb", "2g", 0, 0.3792, 0.9961], ["Pb", "2h", 0.5, 0.0632, 0.5201], ["Pb", "2h", 0.5, 0.1896, 0.5202], ["Pb", "2h", 0.5, 0.3159, 0.52], ["Pb", "2h", 0.5, 0.4425, 0.4988], ["Ti", "1b", 0, 0.5, 0.9132], ["O", "1b", 0, 0.5, 0.2666], ["O", "1c", 0.5, 0, 0.7419], ["O", "1d", 0.5, 0.5, 0.7923], ["O", "2g", 0, 0.0632, 0.7782], ["O", "2g", 0, 0.1895, 0.7782], ["O", "2g", 0, 0.3159, 0.7779], ["O", "2g", 0, 0.444, 0.7815], ["O", "2h", 0.5, 0.1264, 0.742], ["O", "2h", 0.5, 0.2528, 0.742], ["O", "2h", 0.5, 0.379, 0.74]], "relaxed_in": "r²SCAN+rVV10", "starting_structure": "a calculated one from the Materials Project"}, "values": {"largest_r_pm_per_V": 1.19, "largest_n3r_pm_per_V": 17.4, "largest_n3r_over_the_permittivity_along_the_field_pm_per_V": 1.44, "of_the_largest_r": {"light_polarised": "at θ = 47° from z and φ = 0° from x", "field": "at θ = 63° from z and φ = 0° from x", "electrons_part_pm_per_V": 0.28, "ions_part_pm_per_V": 0.91, "clamped_permittivity_along_the_field": 17.2, "vibrations_that_give_most": [{"frequency_cm-1": 272, "part_pm_per_V": 0.56, "kinetic_energy": "87% on O"}, {"frequency_cm-1": 204, "part_pm_per_V": 0.16, "kinetic_energy": "36% on Ti, 34% on O and 29% on Pb"}]}, "of_the_largest_n3r_over_the_permittivity": {"light_polarised": "along b", "field": "along c", "refractive_index": 2.518, "r_pm_per_V": 0.86, "electrons_part_pm_per_V": 0.28, "ions_part_pm_per_V": 0.57, "clamped_permittivity_along_the_field": 9.48, "vibrations_that_give_most": [{"frequency_cm-1": 204, "part_pm_per_V": 0.3, "kinetic_energy": "36% on Ti, 34% on O and 29% on Pb"}, {"frequency_cm-1": 778, "part_pm_per_V": 0.15, "kinetic_energy": "76% on O and 24% on Ti"}]}, "r_pm_per_V": {"r51": 1.06, "r23": 0.86, "r13": 0.65, "r42": 0.59, "r33": 0.41}, "electrons_parts_pm_per_V": {"r51": 0.25, "r23": 0.28, "r13": 0.22, "r42": 0.32, "r33": 0.03}, "ions_parts_pm_per_V": {"r51": 0.82, "r23": 0.57, "r13": 0.42, "r42": 0.27, "r33": 0.38}, "refractive_indices_for_light_polarised": {"along a": 2.5, "along b": 2.518, "along c": 2.386}}, "ground_state": {"method": "r²SCAN+rVV10", "program": "dft", "energy_above_hull_meV_per_atom": 5, "magnetic_order": "none"}, "notes_on_the_results": {"notes": ["The electrons' response keeps r²SCAN's own gap, which is about 1.6 eV on its k-mesh, though a mesh can miss the band edges. The cell is clamped, as above its acoustic resonances, so the part that a piezoelectric strain adds is left out.", "The product n³r is largest for about the same light and field as r."]}, "run_times": {"this_property": ["r²SCAN DFPT Raman tensors and χ⁽²⁾ with their ground state (33 atoms, 30 k-points, further k-points of its own for the field's response): 9.6 min on 16 vCPUs (AMD EPYC).", "r²SCAN+rVV10 finite-difference Γ-point phonons with their ground state (33 atoms, 36 k-points): 18 min on 16 vCPUs (AMD EPYC).", "r²SCAN DFPT permittivity and Born charges with their ground state (33 atoms, 36 k-points, further k-points of its own for the field's response): 2.2 min on 16 vCPUs (AMD EPYC).", "Together these used 8.0 vCPU-hours."]}}